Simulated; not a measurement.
{"formula": "MnAl6", "space_group": "Cmcm", "property": "surface energy and work function", "of": {"face": "(0 0 1)", "terminations": ["2 Al, with Al at 0.88 Å beneath it as cut", "Al, with MnAl2 at 1.32 Å beneath it as cut"]}, "method": {"name": "r²SCAN on a slab", "program": "dft", "known_error": "In our r²SCAN tests on four faces of Fe and Ni, work functions were 0.25 to 1.0 eV too low, and Fe's mean surface energy matched measurement; other magnets' are untested."}, "notes": ["The slab was started in the crystal's magnetic order, and no other was tried at the face.", "The surface stress is rough: in our test on one face of a metal, it went from 0.8 to 1.9 N/m with the mesh and the thickness.", "The moments are sizes, for each element's outermost atoms, however deep those lie. Each is within a sphere whose radius is about 0.4 of its atom's shortest bond, so a change in that bond at the face changes the value by that alone.", "The cut breaks 37.3 Al–Al (2.54 to 2.88 Å) and 8.3 Mn–Al (2.58 Å) bonds per nm², for the two new faces together.", "The slab's two sides differ, so its energy and stress are their means, and any pair of numbers is in the order of the terminations.", "The slab is bare and stoichiometric. A learned potential (PET-OMat) chose its cut and starting positions, from which r²SCAN relaxed it, with its middle held. A reconstruction may have been missed, and no other thickness was tried.", "The remaining notes are on the crystal's structure and ground state.", "r²SCAN can give a metal moments that are too large, or that the real one lacks, and can choose the wrong order."], "structure": {"cell": {"a": 7.502, "b": 6.427, "c": 8.815}, "sites": [["Mn", "4c", 0, 0.0382, 0.25], ["Al", "8e", 0.1748, 0, 0], ["Al", "8f", 0, 0.3581, 0.1001], ["Al", "8g", 0.1835, 0.7111, 0.25]], "relaxed_in": "r²SCAN", "starting_structure": "a calculated one from the Materials Project", "slab": {"atoms": 28, "thickness_A": 17.6, "surface_cell": {"a": 4.94, "b": 4.94, "gamma": 98.8}}}, "values": {"mean_surface_energy_J_per_m2": 1.43, "work_function_eV": [4.46, 4.36], "mean_tensile_surface_stress_averaged_over_directions_N_per_m": 1.0, "outer_atoms_move_out_from_slab_middle_A": [{"Al": -0.06}, {"Al": -0.01}], "moment_within_spheres_of_topmost_atoms_μB": [{"Mn": 1.95}, {"Mn": 2.77}], "their_moment_within_spheres_in_the_crystal_μB": [{"Mn": 1.63}, {"Mn": 1.63}]}, "ground_state": {"method": "r²SCAN", "program": "dft", "energy_above_hull_meV_per_atom": 16, "magnetic_order": "antiferromagnetic"}, "notes_on_the_results": {"notes": ["Another cut of this face gives 1.36 J/m², as the mean of its two sides.", "Another cut of this face gives 1.53 J/m²."]}, "run_times": {"this_property": ["The learned potential PET-OMat, first guess at the structure, which DFT may not use (14 atoms): 8 s on 4 vCPUs (Intel Xeon).", "The learned potential PET-OMat, screening and relaxations of candidate slabs, 3 runs (at most 96 atoms): from 59 s (1 face) to 2.4 min (12 faces) on 16 vCPUs, summing to 4.5 min.", "r²SCAN relaxation in a fixed cell, 6 runs (spin-polarised, cell with vacuum): from 3.3 min (28 atoms, 64 k-points, 4 steps) to 15 min (56 atoms, 32 k-points, 7 steps) on 16 vCPUs (AMD EPYC), summing to 63 min.", "r²SCAN single point, 10 runs (spin-polarised): from 36 s (14 atoms, 968 k-points) to 20 min (56 atoms, 66 k-points, cell with vacuum) on 16 vCPUs, summing to 55 min.", "Together these used 33 vCPU-hours.", "These runs were for 6 cuts of its faces together."]}}